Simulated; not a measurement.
{"formula": "Ti3AuC", "space_group": "P2_1/m", "property": "Bader charges", "method": {"name": "r²SCAN, with Bader's analysis of the density", "program": "our DFT code", "known_error": "In our tests on over 100 crystals, our DFT code's and VASP's mean charges of an element differed by 0.01 e in the median, and by about 0.3 e at most, in perchlorates, where our DFT code's match a calculation with all the electrons."}, "notes": ["Sites are numbered by element in the order of the structure's list, and are given only where an element's atoms differ by 0.05 e or more.", "A Bader charge is not an oxidation state: in a salt it's usually smaller, and in an alloy it also counts how the atoms share the space.", "Our own script averages the atoms' charges, and gives any maximum of the density on a bond between two like atoms of a non-metal or metalloid to those atoms.", "Electrons between the atoms, as in an electride, count as an atom's unless the density has a maximum there.", "The values leave out spin–orbit coupling."], "values": {"mean_charges_e": {"Ti": 1.25, "Au": -1.54, "C": -2.21}, "charges_of_unlike_sites_e": {"Ti1": 1.48, "Ti2": 0.98, "Ti3": 1.29}, "mean_basin_volumes_Å3": {"Ti": 11.6, "Au": 24.8, "C": 13.8}}, "structure": {"cell": {"a": 6.039, "b": 3.101, "c": 8.396, "beta": 110.95}, "sites": [["Ti", "2e", 0.0522, 0.25, 0.3754], ["Ti", "2e", 0.3046, 0.25, 0.9074], ["Ti", "2e", 0.5593, 0.25, 0.3354], ["Au", "2e", 0.8126, 0.25, 0.8634], ["C", "2e", 0.1955, 0.25, 0.6404]], "relaxed_in": "r²SCAN", "starting_structure": "a calculated one from the Alexandria database"}, "ground_state": {"method": "r²SCAN", "program": "our DFT code", "energy_above_hull_meV_per_atom": 75, "magnetic_order": "none"}, "notes_on_the_results": {"notes": ["The remaining notes are on the crystal's structure and ground state.", "The crystal lies 75 meV per atom above another structure of this formula, one from Alexandria in space group Pm-3m."]}, "run_times": {"this_property": ["Our DFT code, r²SCAN single point with Bader charges (10 atoms, 630 k-points): 17 s on 16 vCPUs (Intel Xeon)."]}}